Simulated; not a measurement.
{"formula": "V2O5", "space_group": "Pbam", "property": "band gap", "method": {"name": "HSE06, without phonons or spin–orbit coupling, but for the values that name the coupling", "program": "dft", "known_error": "In our tests on 25 oxides of early transition metals to which it gave 2 to 4 eV, HSE06 missed the measured gap, mostly an edge of absorption, by 0.4 eV on average, and was usually too wide."}, "notes": ["Coordinates of k are in the reciprocal axes of the conventional cell."], "caution": "The crystal's structure or ground state is in some doubt; see the notes after the results.", "values": {"band_gap_eV": 2.64, "gap_type": "indirect", "valence_top_at": "zone-boundary point k = (0, 0, 0.5)", "conduction_bottom_at": "Γ", "least_direct_gap_eV": 2.71, "least_direct_gap_at": "Γ", "band_gap_with_spin_orbit_eV": 2.64}, "measured": ["Measured on V2O5 (Pmmn): band gap 2.3 eV.", "Measured on V2O5 (orthorhombic, Pmmn): optical gap 2.2 eV (single crystal, optical absorption edge).", "Measured on V2O5 (orthorhombic layered (Pmmn)): optical gap 2.3 eV (single crystal, 300 K, transmission EELS).", "Measured on V2O5 (Pmmn): smallest direct gap 2.3 eV (powder, diffuse reflectance)."], "structure": {"cell": {"a": 4.875, "b": 12.166, "c": 3.222}, "sites": [["V", "4g", 0.1268, 0.1363, 0], ["O", "2a", 0, 0, 0], ["O", "4g", -0.1519, 0.2079, 0], ["O", "4h", 0.2152, 0.6283, 0.5]], "relaxed_in": "r²SCAN", "starting_structure": "a calculated one from the Materials Project"}, "ground_state": {"method": "r²SCAN", "program": "dft", "energy_above_hull_meV_per_atom": 62, "band_gap_eV": 1.66, "magnetic_order": "none"}, "notes_on_the_results": {"notes": ["Spin–orbit coupling doesn't change the gap in r²SCAN on this structure, and so is taken not to change HSE06's.", "The remaining notes are on the crystal's structure and ground state.", "The crystal's relaxation moved far from the starting structure.", "The crystal lies 62 meV per atom above another structure of this formula, one from our own calculations in space group P4/n.", "Another structure of this formula, a measured one (COD 2020756) in space group Pmmn, lies 50 meV per atom below the crystal."]}, "run_times": {"this_property": ["HSE06 single point (14 atoms, 64 k-points): 15 s on 16 vCPUs (AMD EPYC).", "r²SCAN+SOC single point with band energies (14 atoms, 48 k-points, with a search for the band edges over many further k-points): 15 s on 16 vCPUs (AMD EPYC).", "Together these used 8.0 vCPU-minutes.", "Of these, the runs added for a study of the band edges with spin–orbit coupling (methods run: r²SCAN+SOC) used 4.0 vCPU-minutes.", "A calculation may also rest on runs that weren't added for it."]}}